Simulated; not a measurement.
{"formula": "Gd2CrSbO7", "space_group": "Imma", "property": "effective masses", "method": {"name": "r²SCAN+U without spin–orbit coupling or phonons, as the bare bands' conductivity masses, averaged over each edge's carriers at 300 K", "program": "The DFT code and BoltzTraP2 26.3.1", "known_error": "We have no test on magnets, whose masses depend strongly on the functional and the U."}, "notes": ["A carrier's mass is the harmonic mean over directions.", "The distance to the next band is the least at one k-point, among the states within 0.1 eV of the edge.", "A density-of-states mass is that of one band with both spins which would hold as many carriers.", "The moments are held in their order, which a real crystal may have lost at 300 K. Another order, even of nearly the same energy, can halve or double a heavy mass.", "These masses can depend strongly on the U, and with the same U two codes differed by a quarter in one of our tests. Real carriers in such a crystal may hop as small polarons, which are left out.", "Coordinates of k are in the reciprocal axes of the conventional cell.", "The remaining notes are on the crystal's structure and ground state.", "In our tests on oxides, the gap in r²SCAN with a U missed measured ones by 0.5 eV on average, and was about as often too wide as too narrow.", "r²SCAN+U can choose the wrong magnetic order, or give one to a crystal that really has none."], "caution": "The crystal's structure or ground state is in some doubt; see the notes after the results.", "values": {"electron_mass_mₑ": 0.7, "electron_masses_by_direction_mₑ": {"along b": 0.58, "along c": 0.64, "along a": 0.97}, "electron_density_of_states_mass_mₑ": 0.43, "effective_density_of_conduction_states_at_300_K_per_cm3": 7.1e+18, "conduction_bottom_at": "Γ", "distance_to_the_next_conduction_band_of_its_spin_eV": 0.54, "distance_to_the_conduction_bottom_of_the_other_spin_eV": 0.11, "hole_mass_mₑ": 1.8, "hole_masses_by_direction_mₑ": {"along a": 1.3, "along c": 1.7, "along b": 2.7}, "hole_density_of_states_mass_mₑ": 1.1, "effective_density_of_valence_states_at_300_K_per_cm3": 2.9e+19, "valence_top_at": "zone-boundary point k = (0, 0, 1)", "distance_to_the_next_valence_band_of_its_spin_eV": 0.5, "distance_to_the_valence_top_of_the_other_spin_eV": 1.52}, "structure": {"cell": {"a": 7.253, "b": 7.309, "c": 10.237}, "sites": [["Gd", "4a", 0, 0, 0], ["Gd", "4c", 0.25, 0.25, 0.25], ["Cr", "4d", 0.25, 0.25, 0.75], ["Sb", "4b", 0, 0, 0.5], ["O", "4e", 0, 0.25, 0.1275], ["O", "4e", 0, 0.25, 0.4214], ["O", "4e", 0, 0.25, 0.8367], ["O", "16j", 0.2018, 0.0405, 0.6258]], "relaxed_in": "r²SCAN+U (U = 1 eV on Cr)", "starting_structure": "a calculated one from the Materials Project"}, "ground_state": {"method": "r²SCAN+U", "program": "dft", "energy_above_hull_meV_per_atom": 0, "magnetic_order": "ferrimagnetic", "kind_of_order_is_decided_in_this_method": false}, "notes_on_the_results": {"notes": ["The remaining notes are on the crystal's structure and ground state.", "The magnetic order is undecided, since the lowest states are too close to rank with confidence."]}, "run_times": {"this_property": ["r²SCAN+U single point with band energies, 7 runs (22 atoms, 144 k-points, spin-polarised): from 45 s (bands at 160 k-points) to 2.3 min (bands at 244 k-points) on 16 vCPUs, summing to 8.9 min.", "BoltzTraP2, band interpolation and Boltzmann transport (22 atoms, 3 bands, 519 irreducible k-points): 4 s on 4 vCPUs (AMD EPYC).", "Together these used 2.4 vCPU-hours."]}}